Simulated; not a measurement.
{"formula": "Mn5Sb", "space_group": "Cmmm", "property": "orbital make-up of the electronic states", "method": {"name": "r²SCAN, with Löwdin's projections of the states", "program": "our DFT code", "known_error": "In our tests on 61 crystals, our DFT code and VASP agreed within 0.05 eV on a centre and 1 point on a share nine times in ten, but another choice of orbitals often changes a share by 10 to 60% of itself, and typically moves a centre by 0.1 eV, or by 0.3 for an early metal's d and 0.7 for a metal's p."}, "notes": ["Our DFT code projects the states on free atoms' orbitals, made orthogonal by Löwdin's method, and our own script averages over energy, so counts and shares are approximate.", "A shell's centre is the mean energy of the middle 80% of its filled states, over all its element's atoms, and its marks are the means around their 10% and 90% points. Its count includes its share of the bonds, so a formally empty shell has one too.", "Energies are from the Fermi level, and states are counted down to −12 eV, or −17 for Sb 5s and Sb 5p. A shell may have gaps between its marks, so its centre is a mean and needn't be a level. Weight in a distant band can pull a mark far out, and the centre too.", "Densities of states are of both spins, and are converged to about 5%, except beside narrow peaks and in dips. Those at the Fermi level are averaged over about 0.1 eV, so beside a steep edge they take in its tail.", "The rest of the states lies in shells that aren't named, such as most elements' outer s, or in no orbital, as between the atoms. Most metals' empty p shells aren't projected on, so their neighbours' counts and shares take in part of that weight.", "These states are calculated without spin–orbit coupling, which would split Sb 5p.", "The remaining notes are on the crystal's structure and ground state.", "A non-collinear magnetic order, of which none was calculated, may be lower.", "r²SCAN can give a metal moments that are too large, or that the real one lacks, and can choose the wrong order.", "r²SCAN's large moments on Mn made several metals' volumes over 5% too large in our tests."], "caution": "The crystal's structure or ground state is in some doubt; see the notes after the results.", "structure": {"cell": {"a": 4.039, "b": 11.588, "c": 4.033}, "sites": [["Mn", "2a", 0, 0, 0], ["Mn", "4i", 0, 0.3272, 0], ["Mn", "4j", 0, 0.1745, 0.5], ["Sb", "2c", 0.5, 0, 0.5]], "relaxed_in": "r²SCAN", "starting_structure": "a calculated one from the Alexandria database"}, "values": {"filled_shells": {"Mn 3d": {"electrons_per_atom": 5.7, "centre_eV": -3.09, "lower_mark_eV": -4.5, "upper_mark_eV": -1.0}, "Sb 5s": {"electrons_per_atom": 1.7, "centre_eV": -10.61, "lower_mark_eV": -11.7, "upper_mark_eV": -4.6}, "Sb 5p": {"electrons_per_atom": 4.1, "centre_eV": -4.37, "lower_mark_eV": -6.6, "upper_mark_eV": -1.3}}, "states_at_the_fermi_level_per_eV_per_atom": 0.65, "mean_states_per_eV_per_atom_in_ranges_from_the_fermi_level": {"−1.5 to 0 eV": 0.64, "−0.3 to 0 eV": 0.79, "0 to 0.3 eV": 0.58, "0 to 1.5 eV": 0.85}, "shares_at_the_fermi_level_percent": {"Mn 3d": 73, "Sb 5p": 5, "the rest": 22}, "states_at_the_fermi_level_per_eV_per_atom_of_its_element": {"Mn 3d": 0.57, "Sb 5s": 0.019, "Sb 5p": 0.2}}, "ground_state": {"method": "r²SCAN", "program": "our DFT code", "energy_above_hull_meV_per_atom": 34, "magnetic_order": "ferrimagnetic", "kind_of_order_is_decided_in_this_method": false}, "notes_on_the_results": {"notes": ["Within 1.5 eV of the Fermi level the density of states, per eV and atom and averaged over about 0.1 eV, is highest (1.27) at the upper end of that range. Within 1.5 eV of the Fermi level it is lowest (0.44) at −1.00 eV.", "The remaining notes are on the crystal's structure and ground state.", "The magnetic order is undecided, since most of the net moment is that of Mn spins, alone or in chains or layers, on which the other spins' couplings largely cancel, and no order was obtained that differs only in that these alternate.", "In its magnetic order, a distortion shifts atoms by up to 0.05 Å, which is averaged out in the structure that is given."]}, "run_times": {"this_property": ["Our DFT code, r²SCAN single point with density of states (6 atoms, 9×9×9 k-mesh, 4,624-point k-mesh for the density of states, spin-polarised): 2.7 min on 16 vCPUs (Intel Xeon)."]}}